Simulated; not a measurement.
{"formula": "RbPSeS2", "space_group": "Immm", "property": "refractive index and optical absorption", "method": {"name": "r²SCAN+rVV10 by independent particles, moved to HSE06's gap, without excitons, local fields, phonons or spin–orbit coupling", "program": "dft", "known_error": "In our tests on 54 crystals with direct gaps over 1.2 eV, it missed the refractive index measured below the gap by 3% on average, while Abbe numbers were about a quarter too high, and absorption near the edge was often only half the measured."}, "notes": ["Local fields, which are strong in a molecule or a molecular ion, would lower the index most along its bonds, and can halve the birefringence.", "The onsets share the error of HSE06's gap. In our tests on 150 semiconductors to which it gave 1 to 4 eV, HSE06 missed the measured gap by 0.3 eV on average, and was up to about 1 eV too narrow in ionic ones.", "The remaining notes are on the crystal's structure and ground state.", "The gap in r²SCAN+rVV10 is typically 20 to 30% too narrow, by our tests."], "values": {"refractive_index_at_long_wavelengths": 2.19, "electronic_permittivity": 4.78, "refractive_index_at_589_nm": 2.35, "refractive_index_at_589_nm_by_polarisation": {"along a": 2.37, "along b": 2.23, "along c": 2.44}, "birefringence_at_long_wavelengths": 0.179, "birefringence_at_589_nm": 0.208, "abbe_number": null, "onset_of_direct_absorption_at_1_per_μm_eV": 2.51, "onset_above_band_gap_eV": 0.2, "onset_of_direct_absorption_at_10_per_μm_eV": 3.0, "direct_absorption_at_589_nm_per_μm": 0, "efficiency_of_an_ideal_solar_cell_0.5_μm_thick_by_direct_absorption_percent": 12.1}, "structure": {"cell": {"a": 7.034, "b": 8.296, "c": 9.46}, "sites": [["Rb", "4g", 0, 0.2628, 0], ["P", "4i", 0, 0, 0.3344], ["Se", "4h", 0, 0.2039, 0.5], ["S", "8m", 0.2417, 0, 0.2273]], "relaxed_in": "r²SCAN+rVV10", "starting_structure": "a calculated one, made by putting other elements into a structure from the Materials Project or the Crystallography Open Database and relaxing it with the learned potential PET-OMat"}, "ground_state": {"method": "r²SCAN+rVV10", "program": "dft", "energy_above_hull_meV_per_atom": 7, "magnetic_order": "none"}, "notes_on_the_results": {"notes": ["Every transition is moved up by 0.71 eV, which makes the least direct gap 2.34 eV, as in HSE06. The band gap in HSE06 is 2.30 eV, and without phonons nothing is absorbed between the two.", "The transition across r²SCAN+rVV10's least direct gap, at Γ, is forbidden or nearly so: its Kane energy 2|p|²/m is under 0.01 eV. The first transition at that point whose mean Kane energy is 1 eV or more lies 0.71 eV higher.", "Some polarisation reaches 1 per μm at 2.45 eV, and at 2.71 eV all of them do, a spread of 0.25 eV. By axis, it is first reached at 2.45 eV along a, 2.60 eV along b and 2.71 eV along c.", "Up to 9 eV, the mean ε₂, smoothed by 0.1 eV, has peaks of 2.4 at 3.3 eV, 3.7 at 4.6 eV and 8.1 at 8.4 eV.", "The mean index rises by 0.2621 from 656 to 486 nm, for an Abbe number of 5.1, which doesn't count, since the crystal absorbs at or near those wavelengths.", "Sunlight (AM1.5G) offers 8.9 mA/cm² above the band gap of 2.30 eV, of which a film 500 nm thick on a mirror, with no reflection at its front, absorbs 6.6. With only the radiative loss of a perfect absorber with that gap, a film's efficiency would be 12.1%."]}, "run_times": {"this_property": ["HSE06 single point with band energies (10 atoms, 45 k-points, bands at 5 k-points): 19 s on 16 vCPUs (Intel Xeon).", "r²SCAN+rVV10 single point with independent-particle optics (10 atoms, 4×4×4 k-mesh, 92 bands, k·p interpolation between the k-points): 33 s on 4 vCPUs (AMD EPYC).", "r²SCAN+rVV10 single point with independent-particle optics (10 atoms, 4×4×4 k-mesh, 1 k-point for the optics, 19 empty bands): 17 s on 4 vCPUs (AMD EPYC).", "Together these used 8.4 vCPU-minutes."]}}